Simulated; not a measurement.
{"formula": "MnRu5Ga6", "space_group": "Immm", "property": "relaxed structure and formation energy", "method": {"name": "r²SCAN", "program": "dft", "known_error": "On magnetic metals in our tests, it missed measured formation enthalpies by 0.08 eV per atom and volumes by 2% on average. Its competing phases and elements may have used any of our builds. Put on one zero, their energies agreed within 0.13 meV per atom in nine of ten, but about one magnetic run in fifty ended in another state."}, "notes": ["A learned potential took the relaxation's first steps, and DFT finished it. No distortion of lower symmetry was looked for, except any that an order of spins or orbitals brings, so the crystal may be unstable against one.", "The hull is built from a list of measured and predicted phases of these elements, in the same method. Most of those were relaxed by a learned potential and then loosely by DFT, which in a few left the potential's cell as it was.", "In our tests the cohesive energies of 22 transition metals missed by 0.4 eV per atom on average, and a compound carries its elements' errors in proportion.", "The states at the Fermi level are averaged over about 0.1 eV.", "A label such as Ru1 counts that element's sites, in the structure's order.", "The formation energy is relative to antiferromagnetic δ-Mn (lower in r²SCAN than its usual form), hcp Ru and α-Ga.", "Our list of phases has no other structure of this formula, so none was compared.", "r²SCAN can give a metal moments that are too large, or that the real one lacks, and can choose the wrong order."], "structure": {"cell": {"a": 4.229, "b": 6.078, "c": 12.718}, "sites": [["Mn", "2a", 0, 0, 0], ["Ru", "2d", 0.5, 0, 0.5], ["Ru", "4i", 0, 0, 0.3304], ["Ru", "4j", 0.5, 0, 0.1507], ["Ga", "4h", 0, 0.2293, 0.5], ["Ga", "8l", 0, 0.2598, 0.1726]], "relaxed_in": "r²SCAN", "before_relaxation": {"source": "a calculated one from the Alexandria database", "space_group": "Immm", "cell": {"a": 4.261, "b": 6.122, "c": 12.853}, "sites": [["Mn", "2a", 0, 0, 0], ["Ru", "2d", 0.5, 0, 0.5], ["Ru", "4i", 0, 0, 0.3303], ["Ru", "4j", 0.5, 0, 0.1523], ["Ga", "4h", 0, 0.2331, 0.5], ["Ga", "8l", 0, 0.2579, 0.1714]]}}, "values": {"formation_energy_eV_per_atom": -0.377, "energy_above_hull_meV_per_atom": 11, "cohesive_energy_eV_per_atom": 4.69, "band_gap_eV": 0.0, "states_at_fermi_level_per_eV_per_atom": 0.27, "unenhanced_sommerfeld_coefficient_mJ_per_K2_per_mol_of_atoms": 0.63, "density_g_per_cm3": 9.94, "volume_Å3_per_atom": 13.62, "magnetic_order": "antiferromagnetic", "kind_of_order_is_decided_in_this_method": true, "net_moment_μB_per_formula_unit": 0.0, "dimensions_of_bonding": 3, "is_polar": false, "nearest_neighbours_Å": {"Ru–Ga": 2.53, "Mn–Ga": 2.68}, "neighbours": {"Mn": "8 Ga (4 at 2.68 and 4 at 2.70 Å) and 6 Ru (4 at 2.85 and 2 at 3.04 Å)", "Ru1": "8 Ga (4 at 2.53 and 4 at 2.64 Å), 4 Ru at 3.02 Å and 2 Mn at 3.04 Å", "Ru2": "8 Ga (2 at 2.55 and 6 at 2.57 Å) and 6 Ru (2 at 3.02, 2 at 3.05 and 2 at 3.11 Å)", "Ru3": "8 Ga (2 at 2.53, 4 at 2.65 and 2 at 2.68 Å), 2 Mn at 2.85 Å and 4 Ru (2 at 3.05 and 2 at 3.11 Å)", "Ga1": "6 Ru (4 at 2.53 and 2 at 2.57 Å), 2 Mn at 2.68 Å and 1 Ga at 2.79 Å", "Ga2": "7 Ru at 2.55 to 2.68 Å, 1 Mn at 2.70 Å and 3 Ga (2 at 2.89 and 1 at 2.92 Å)"}, "lowest_mixture_of_other_formulas": [{"formula": "RuGa2", "space_group": "Fddd", "share_of_atoms": 0.5, "formation_energy_eV_per_atom": -0.439, "structure_is_from": "the Materials Project"}, {"formula": "MnRu6Ga5", "space_group": "Cmmm", "share_of_atoms": 0.25, "formation_energy_eV_per_atom": -0.335, "structure_is_from": "Alexandria"}, {"formula": "Ru2MnGa", "space_group": "Fm-3m", "share_of_atoms": 0.25, "formation_energy_eV_per_atom": -0.337, "structure_is_from": "the Materials Project"}], "energy_above_that_mixture_meV_per_atom": 11}, "run_times": {"relaxation_and_ground_state": ["The learned potential PET-OMat, first guess at the structure, which DFT may not use (12 atoms): 9 s on 4 vCPUs (AMD EPYC).", "r²SCAN single point, 2 runs (12 atoms, spin-polarised): 13 s (72 k-points) and 21 s (243 k-points, light settings) on 4 vCPUs (AMD EPYC).", "r²SCAN single point, 10 runs (spin-polarised): from 10 s (12 atoms, 432 k-points, light settings) to 67 s (24 atoms, 256 k-points) on 16 vCPUs (AMD EPYC), summing to 4.1 min.", "r²SCAN relaxation, 2 runs (spin-polarised, 5 steps): 18 s (12 atoms, 240 k-points) and 33 s (24 atoms, 5×5×5 k-mesh) on 16 vCPUs (AMD EPYC).", "r²SCAN single point with band energies (24 atoms, 256 k-points, bands at 241 k-points, spin-polarised): 2.3 min on 16 vCPUs (AMD EPYC).", "Together these used 2.0 vCPU-hours."]}}